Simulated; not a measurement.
{"formula": "ZnO", "space_group": "P6_3mc", "property": "the elastic constants, and the bulk, shear and Young's moduli, in a hybrid", "method": {"name": "small strains in a hybrid, starting from the crystal as relaxed in PBE0", "program": "dft", "run_in": "PBE0", "as_run": ["The DFT code strained the relaxed crystal in PBE0. Its stresses are corrected for a coarse k-mesh by runs of r²SCAN."], "in_general": "The crystal is strained slightly along each independent direction, in the hybrid that relaxed it and its own magnetic order. Each cell's atoms are relaxed on a coarse k-mesh, and r²SCAN's change of stress on a fine one corrects for that, except in a magnetic or correlated insulator, or where a strain nearly closes r²SCAN's gap. The moduli are Hill's means at 0 K. The DFT code relaxes the crystal and each strained cell's atoms, and gives the stresses. Our own scripts combine them and fit the constants."}, "notes": ["The DFT code strained the relaxed crystal in PBE0. Its stresses are corrected for a coarse k-mesh by runs of r²SCAN."], "values": {"bulk_modulus_in_GPa": 146, "shear_modulus_in_GPa": 47, "Young's_modulus_in_GPa": 127}, "structure": {"cell": {"a": 3.248, "c": 5.221}, "sites": [["Zn", "2b", "1/3", "2/3", 0], ["O", "2b", "1/3", "2/3", 0.3802]], "relaxed_in": "PBE0", "starting_structure": "a measured one from the Crystallography Open Database"}, "notes_on_the_results": {"notes": ["Elastic constants in GPa (atoms relaxed under strains of about 1%, x along a and y in the plane of a and b): C₁₁ = 214, C₁₂ = 123, C₁₃ = 106, C₃₃ = 221, C₄₄ = 42.8.", "A polycrystal, by Hill's mean: bulk modulus 146 GPa, shear modulus 47.0 GPa, Young's modulus 127 GPa, Poisson's ratio 0.35.", "Held at the hybrid's lattice and not its own, and with its atoms relaxed, r²SCAN gives a bulk modulus of 144 GPa and a shear modulus of 43.0 GPa."]}, "run_times": {"this_calculation": ["r²SCAN relaxation in a fixed cell for the elastic constants, 5 runs (4 atoms, 486 k-points): from 7 s to 18 s (both of those: 4 steps) on 4 vCPUs, summing to 73 s.", "PBE0 relaxation in a fixed cell for the elastic constants, 4 runs (4 atoms, 144 k-points): from 5 s (1 step) to 28 s (3 steps) on 16 vCPUs, summing to 79 s.", "r²SCAN single point for the elastic constants, 8 runs (4 atoms): from 1 s (144 k-points) to 4 s (486 k-points) on 4 vCPUs (AMD EPYC), summing to 19 s.", "Together these used 27 vCPU-minutes."]}}